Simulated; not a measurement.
{"formula": "CaIn3Sn", "space_group": "Cmcm", "property": "relaxed structure and formation energy", "method": {"name": "r²SCAN", "program": "dft", "known_error": "On alloys and other crystals with few anions or none in our tests, it missed measured formation enthalpies by 0.05 eV per atom and volumes by 1.5% on average. Its competing phases and elements may have used any of our builds. Put on one zero, their energies agreed within 0.13 meV per atom in nine of ten, but about one magnetic run in fifty ended in another state."}, "notes": ["The values with spin–orbit coupling rest on a further run, with no atom moved. All the others leave it out.", "The hull is built from a list of measured and predicted phases of these elements, in the same method. Most of those were relaxed by a learned potential and then loosely by DFT, which in a few left the potential's cell as it was.", "The states at the Fermi level are averaged over about 0.1 eV.", "A label such as In1 counts that element's sites, in the structure's order.", "The formation energy is relative to fcc Ca, tetragonal In and grey Sn.", "Our list of phases has no other structure of this formula, so none was compared.", "r²SCAN puts grey tin, the reference for Sn, about 0.1 eV per atom too far below white tin, the metal (against the real difference in Mehl et al., arXiv:2010.07168). So a metal's formation energy can be about 0.1 eV too high for each Sn atom, as our fit to measured intermetallics also finds, with a wide scatter. That changes its energy above the hull only where elemental Sn is a competing phase."], "structure": {"cell": {"a": 4.757, "b": 16.581, "c": 6.89}, "sites": [["Ca", "4c", 0, 0.214, 0.25], ["In", "4c", 0, 0.0167, 0.25], ["In", "8f", 0, 0.4038, 0.5127], ["Sn", "4c", 0, 0.8425, 0.25]], "relaxed_in": "r²SCAN", "before_relaxation": {"source": "a calculated one from the Alexandria database", "space_group": "Cmc2_1", "cell": {"a": 5.005, "b": 16.43, "c": 6.847}, "sites": [["Ca", "4a", 0, 0.2147, 0], ["In", "4a", 0, 0.0191, 0.1208], ["In", "4a", 0, 0.3978, 0.8033], ["In", "4a", 0, 0.4076, 0.3374], ["Sn", "4a", 0, 0.1591, 0.5468]]}}, "values": {"formation_energy_eV_per_atom": -0.304, "energy_above_hull_meV_per_atom": 52, "cohesive_energy_eV_per_atom": 2.81, "band_gap_eV": 0.0, "states_at_fermi_level_per_eV_per_atom": 0.36, "unenhanced_sommerfeld_coefficient_mJ_per_K2_per_mol_of_atoms": 0.86, "density_g_per_cm3": 6.15, "volume_Å3_per_atom": 27.17, "magnetic_order": "none", "formation_energy_with_spin_orbit_eV_per_atom": -0.306, "band_gap_with_spin_orbit_eV": 0.0, "states_at_fermi_level_with_spin_orbit_per_eV_per_atom": 0.36, "dimensions_of_bonding": 3, "is_polar": false, "nearest_neighbours_Å": {"In–Sn": 2.89, "Ca–Sn": 3.19}, "neighbours": {"Ca": "4 Sn (2 at 3.19 and 2 at 3.57 Å) and 7 In (1 at 3.27, 4 at 3.48 and 2 at 3.63 Å)", "In1": "1 Sn at 2.89 Å, 10 In (4 at 3.17, 2 at 3.49 and 4 at 3.53 Å) and 1 Ca at 3.27 Å", "In2": "2 Sn at 3.16 Å, 7 In at 3.17 to 3.62 Å and 3 Ca (2 at 3.48 and 1 at 3.63 Å)", "Sn": "5 In (1 at 2.89 and 4 at 3.16 Å) and 4 Ca (2 at 3.19 and 2 at 3.57 Å)"}, "lowest_mixture_of_other_formulas": [{"formula": "CaIn2", "space_group": "P6_3/mmc", "share_of_atoms": 0.6, "formation_energy_eV_per_atom": -0.594, "structure_is_from": "the Materials Project"}, {"formula": "In", "share_of_atoms": 0.2}, {"formula": "Sn", "share_of_atoms": 0.2}], "energy_above_that_mixture_meV_per_atom": 52}, "notes_on_the_results": {"notes": ["DFT reaches this structure both by itself and after a learned potential has taken the relaxation's first steps. No distortion of lower symmetry was looked for, except any that an order of spins or orbitals brings, so the crystal may be unstable against one.", "The crystal's relaxation began in space group Cmc2_1 with 10 atoms in the primitive cell, and ended within 0.03 Å of the higher symmetry of space group Cmcm.", "No moments survive from a start with parallel spins."]}, "run_times": {"relaxation_and_ground_state": ["The learned potential PET-MAD, first guess at the structure, which DFT may not use (10 atoms): 10 s on 4 vCPUs (Intel Xeon).", "r²SCAN single point, 4 runs (10 atoms): from 17 s (36 k-points, spin-polarised) to 30 s (144 k-points, spin-polarised, light settings) on 4 vCPUs (AMD EPYC), summing to 83 s.", "r²SCAN relaxation, 4 runs (10 atoms): from 13 s (160 k-points, 4 steps) to 23 s (320 k-points, 6 steps) on 16 vCPUs (AMD EPYC), summing to 70 s.", "r²SCAN relaxation (10 atoms, 48 k-points, 6 steps): 25 s on 4 vCPUs (AMD EPYC).", "r²SCAN single point with band energies (10 atoms, 162 k-points, bands at 152 k-points): 17 s on 16 vCPUs (AMD EPYC).", "r²SCAN single point with density of states (10 atoms, 72 k-points, 576-point k-mesh for the density of states): 14 s on 16 vCPUs (AMD EPYC).", "r²SCAN+SOC single point with density of states (10 atoms, 72 k-points, 576-point k-mesh for the density of states): 42 s on 16 vCPUs (AMD EPYC).", "Together these used 46 vCPU-minutes."]}}